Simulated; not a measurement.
{"formula": "Ca5In2", "space_group": "R-3m", "property": "electric field gradients and quadrupole couplings", "method": {"name": "r²SCAN", "program": "dft", "known_error": "In our tests on 74 crystals, 83 quadrupole couplings of various elements lay typically 10% from the measured ones, and within 25% four times in five, though small ones can be far off."}, "notes": ["The gradients are for atoms at rest. Vzz is the tensor's principal value of largest size. A coupling is the size of eQVzz/h, for the isotope's tabulated quadrupole moment Q (Stone, IAEA, INDC(NDS)-0833, 2021). A site's number counts its element's sites in the structure's order.", "Spin–orbit coupling is left out, which can move the gradients at and beside In. In our tests it moved some heavy elements' by next to nothing, and Bi's in Bi₂Se₃ by over half."], "caution": "Some of these results are doubtful; see the notes after them.", "structure": {"cell": {"a": 5.523, "c": 26.611}, "sites": [["Ca", "3a", 0, 0, 0], ["Ca", "6c", 0, 0, 0.1334], ["Ca", "6c", 0, 0, 0.3891], ["In", "6c", 0, 0, 0.2581]], "relaxed_in": "r²SCAN", "starting_structure": "a calculated one from the Alexandria database"}, "values": {"sites": {"Ca1": {"Vzz_1e21_V_per_m2": -0.4, "asymmetry": 0.0, "isotope": "43Ca", "quadrupole_coupling_size_MHz": 0.398, "highest_NQR_line_MHz": 0.085}, "Ca2": {"Vzz_1e21_V_per_m2": -1.67, "asymmetry": 0.0, "isotope": "43Ca", "quadrupole_coupling_size_MHz": 1.64, "highest_NQR_line_MHz": 0.352}, "Ca3": {"Vzz_1e21_V_per_m2": 1.41, "asymmetry": 0.0, "isotope": "43Ca", "quadrupole_coupling_size_MHz": 1.39, "highest_NQR_line_MHz": 0.299}, "In": {"Vzz_1e21_V_per_m2": 0.27, "asymmetry": 0.0, "Vzz_axis": "along c (towards a neighbouring Ca)", "isotope": "115In", "quadrupole_coupling_size_MHz": 5.11, "highest_NQR_line_MHz": 0.852}}}, "ground_state": {"method": "r²SCAN", "program": "dft", "energy_above_hull_meV_per_atom": 12, "magnetic_order": "none"}, "notes_on_the_results": {"notes": ["At In, a coarser mesh of k-points changes the gradient by 15%.", "By Löwdin's projections, In's p orbital along the axis of Vzz holds 1.10 electrons, and the two across it 1.09 each on average. These counts move charge from anions to cations, so they compare only between sites with like neighbours, and to about 0.03 electron. In our tests an imbalance of under 0.2 electron followed the gradient poorly.", "At Ca1, Ca2 and Ca3, a coarser mesh of k-points may change the gradient by up to a quarter, or by 0.04 × 10²¹ V/m² where it is small.", "The remaining notes are on the crystal's structure and ground state.", "The ground state's bands, in r²SCAN, touch or overlap only slightly, and that functional can close a real gap."]}, "run_times": {"this_property": ["r²SCAN single point with electric field gradients (7 atoms, 2,048 k-points): 20 s on 16 vCPUs (Intel Xeon).", "r²SCAN single point with electric field gradients (7 atoms, 864 k-points): 34 s on 4 vCPUs (Intel Xeon).", "r²SCAN single point (7 atoms, 392 k-points): 26 s on 4 vCPUs (Intel Xeon).", "Together these used 9.3 vCPU-minutes."]}}